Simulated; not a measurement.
{"material": "amorphous Ti₀.₈Nd₀.₂O₁.₉ on GaN", "family": "amorphous insulators on GaN and silicon carbide", "design": {"channel": "GaN", "host": "Ti", "guest": "Nd", "share": 0.2, "nitrogen": 0}, "what": "one periodic stack of amorphous Ti₀.₈Nd₀.₂O₁.₉ and GaN(0001), with two interfaces", "formula": "Ga120Nd8Ti32H18N120O85", "method": "Quenched from the melt with the learned potential PET-MAD, and partly relaxed in r²SCAN (our DFT code) with the channel's inner planes held. The barriers use this stack's line-up, HSE06 edges for the channel, and dielectric-dependent PBE0 edges for the vibrating glass. The channel is two mirrored halves, whose backs are capped with hydrogen and face each other across a gap.", "check_against_measurements": {"summary": "Barriers for holes were compared with 18 photoemission values from three groups, mostly of simple oxides on GaN. A change of insulator within one group's values was 0.63 eV off, against 1.03 eV for predicting no change, but among the metal oxides alone it was hardly better than predicting no change. Barriers for electrons failed the same check (1.6 eV off, no better than no change), and oxynitrides, the interface's own dipole and the other properties are unchecked.", "properties": {"barrier for holes": {"bar": "missed, with an error in a change of 0.63 eV, where 0.5 was allowed and predicting no change gives 1.03", "least_change_taken_as_resolved": "0.65 eV"}}, "failed": {"barrier for electrons": "an error in a change of 1.63 eV, against a bar of 0.50 and 1.60 for predicting no change"}}, "known_limit": "Against 12 measured cases on GaN and SiC, ten of this method's conduction edges were within about 0.8 eV, as often high as low. MgO's was about 3 eV too low, and that of an oxide of Al and Ti 1.5 eV too high. So a change in the barrier for electrons between insulators was no better than predicting none. Where our DFT code holds a lanthanide's 4f shell in the core, it uses pslibrary's PAW files with an added f projector. That projector was set by agreement with VASP, so a repeat in VASP isn't wholly independent.", "caveats": ["The learned potential treated Nd as La. DFT has Nd with its 4f shell in the core, so the edges leave out any 4f levels.", "By our own rule, a cell is partly crystallised if its cations' strongest Bragg peak is over half a perfect crystal's. Glassy ones have 0.15 to 0.4 of it, and some lie between.", "The hybrid's gaps of these glasses can miss those of real films by about 2 eV either way. Silica's is 9.9 eV against a measured 8.9 (Afanas'ev and Stesmans, 2000), and MgO's barriers on GaN are 2.3 eV for holes and 0.1 for electrons, against a measured 1.2 and 2.8 (Supardan and colleagues, 2019)."], "against_photoemission": "This very pair wasn't compared. In the check's TiO₂ on GaN, the insulator's conduction edge over the channel's valence edge is 0.53 eV above one group's measured value, and the barrier for holes is 0.34 eV above one group's measured value. This design may miss by another amount.", "quench_ps": 13.8, "partly_crystallised": false, "strongest_bragg_peak_of_the_cations": 0.27, "barriers_ev": {"electrons": 0.653, "holes": 0.962}, "r2scan_gap_at_one_k_point_ev": 2.352, "largest_force_left_ev_angstrom": 0.061, "structure_from_learned_potential": {"lattice_angstrom": [[9.567, 5.524, 0.0], [-9.567, 5.524, 0.0], [0.0, 0.0, 46.39]], "sites_fractional": [["Ga", 0.9908, 0.4978, 0.6055], ["Ga", 0.1586, 0.8273, 0.6054], ["Ga", 0.9975, 0.9999, 0.6064], ["Ga", 0.1638, 0.3338, 0.6054], ["Ga", 0.3272, 0.6664, 0.6049], ["Ga", 0.3249, 0.1591, 0.6041], ["Ga", 0.4957, 0.4953, 0.6068], ["Ga", 0.6644, 0.8333, 0.6038], ["Ga", 0.4975, 0.9966, 0.6025], ["Ga", 0.658, 0.3306, 0.6042], ["Ga", 0.8279, 0.6672, 0.6038], ["Ga", 0.8295, 0.1681, 0.6043], ["N", 0.158, 0.6619, 0.5912], ["N", 0.3279, 0.9923, 0.5909], ["N", 0.1615, 0.1652, 0.5911], ["N", 0.3328, 0.5014, 0.5924], ["N", 0.4961, 0.8282, 0.5902], ["N", 0.4907, 0.328, 0.5913], ["N", 0.6593, 0.6632, 0.5914], ["N", 0.8329, 0.0024, 0.5914], ["N", 0.6631, 0.1668, 0.5902], ["N", 0.8252, 0.4988, 0.5908], ["N", 0.996, 0.8341, 0.5909], ["N", 0.9961, 0.3348, 0.5913], ["Ga", 0.1653, 0.666, 0.5491], ["Ga", 0.3323, 0.9987, 0.5488], ["Ga", 0.1655, 0.1663, 0.5491], ["Ga", 0.3337, 0.5003, 0.5497], ["Ga", 0.4995, 0.8321, 0.5485], ["Ga", 0.4987, 0.3328, 0.5491], ["Ga", 0.6653, 0.6657, 0.5491], ["Ga", 0.8342, 0.0007, 0.5491], ["Ga", 0.6668, 0.1671, 0.5484], ["Ga", 0.8327, 0.4999, 0.5488], ["Ga", 0.9999, 0.834, 0.549], ["Ga", 0.9998, 0.3339, 0.5492], ["N", 0.0, 0.5, 0.535], ["N", 0.1667, 0.8333, 0.535], ["N", 0.0, 0.0, 0.535], ["N", 0.1667, 0.3333, 0.535], ["N", 0.3333, 0.6667, 0.535], ["N", 0.3333, 0.1667, 0.535], ["N", 0.5, 0.5, 0.535], ["N", 0.6667, 0.8333, 0.535], ["N", 0.5, 0.0, 0.535], ["N", 0.6667, 0.3333, 0.535], ["N", 0.8333, 0.6667, 0.535], ["N", 0.8333, 0.1667, 0.535], ["Ga", 0.0, 0.5, 0.4928], ["Ga", 0.1667, 0.8333, 0.4928], ["Ga", 0.0, 0.0, 0.4928], ["Ga", 0.1667, 0.3333, 0.4928], ["Ga", 0.3333, 0.6667, 0.4928], ["Ga", 0.3333, 0.1667, 0.4928], ["Ga", 0.5, 0.5, 0.4928], ["Ga", 0.6667, 0.8333, 0.4928], ["Ga", 0.5, 0.0, 0.4928], ["Ga", 0.6667, 0.3333, 0.4928], ["Ga", 0.8333, 0.6667, 0.4928], ["Ga", 0.8333, 0.1667, 0.4928], ["N", 0.1667, 0.6667, 0.479], ["N", 0.3333, 1.0, 0.479], ["N", 0.1667, 0.1667, 0.479], ["N", 0.3333, 0.5, 0.479], ["N", 0.5, 0.8333, 0.479], ["N", 0.5, 0.3333, 0.479], ["N", 0.6667, 0.6667, 0.479], ["N", 0.8333, 1.0, 0.479], ["N", 0.6667, 0.1667, 0.479], ["N", 0.8333, 0.5, 0.479], ["N", 0.0, 0.8333, 0.479], ["N", 1.0, 0.3333, 0.479], ["Ga", 0.1667, 0.6667, 0.4369], ["Ga", 0.3333, 1.0, 0.4369], ["Ga", 0.1667, 0.1667, 0.4369], ["Ga", 0.3333, 0.5, 0.4369], ["Ga", 0.5, 0.8333, 0.4369], ["Ga", 0.5, 0.3333, 0.4369], ["Ga", 0.6667, 0.6667, 0.4369], ["Ga", 0.8333, 1.0, 0.4369], ["Ga", 0.6667, 0.1667, 0.4369], ["Ga", 0.8333, 0.5, 0.4369], ["Ga", 0.0, 0.8333, 0.4369], ["Ga", 1.0, 0.3333, 0.4369], ["N", 0.0, 0.5, 0.4231], ["N", 0.1667, 0.8333, 0.4231], ["N", 0.0, 0.0, 0.4231], ["N", 0.1667, 0.3333, 0.4231], ["N", 0.3333, 0.6667, 0.4231], ["N", 0.3333, 0.1667, 0.4231], ["N", 0.5, 0.5, 0.4231], ["N", 0.6667, 0.8333, 0.4231], ["N", 0.5, 0.0, 0.4231], ["N", 0.6667, 0.3333, 0.4231], ["N", 0.8333, 0.6667, 0.4231], ["N", 0.8333, 0.1667, 0.4231], ["Ga", 0.0, 0.5, 0.3809], ["Ga", 0.1667, 0.8333, 0.3809], ["Ga", 0.0, 0.0, 0.3809], ["Ga", 0.1667, 0.3333, 0.3809], ["Ga", 0.3333, 0.6667, 0.3809], ["Ga", 0.3333, 0.1667, 0.3809], ["Ga", 0.5, 0.5, 0.3809], ["Ga", 0.6667, 0.8333, 0.3809], ["Ga", 0.5, 0.0, 0.3809], ["Ga", 0.6667, 0.3333, 0.3809], ["Ga", 0.8333, 0.6667, 0.3809], ["Ga", 0.8333, 0.1667, 0.3809], ["N", 0.1667, 0.6667, 0.3671], ["N", 0.3333, 1.0, 0.3671], ["N", 0.1667, 0.1667, 0.3671], ["N", 0.3333, 0.5, 0.3671], ["N", 0.5, 0.8333, 0.3671], ["N", 0.5, 0.3333, 0.3671], ["N", 0.6667, 0.6667, 0.3671], ["N", 0.8333, 1.0, 0.3671], ["N", 0.6667, 0.1667, 0.3671], ["N", 0.8333, 0.5, 0.3671], ["N", 0.0, 0.8333, 0.3671], ["N", 1.0, 0.3333, 0.3671], ["H", 0.3333, 1.0, 0.3451], ["H", 0.1667, 0.1667, 0.3451], ["H", 0.3333, 0.5, 0.3451], ["H", 0.5, 0.8333, 0.3451], ["H", 0.6667, 0.6667, 0.3451], ["H", 0.6667, 0.1667, 0.3451], ["H", 0.8333, 0.5, 0.3451], ["H", 0.0, 0.8333, 0.3451], ["H", 1.0, 0.3333, 0.3451], ["Ga", 0.0003, 0.4975, 0.0074], ["Ga", 0.1683, 0.8343, 0.9996], ["Ga", 0.9992, 0.9949, 0.9983], ["Ga", 0.168, 0.3288, 0.0008], ["Ga", 0.3367, 0.6689, 0.9991], ["Ga", 0.3335, 0.1642, 0.0012], ["Ga", 0.4977, 0.496, 0.9995], ["Ga", 0.6709, 0.8334, 0.999], ["Ga", 0.5014, 0.9997, 0.0004], ["Ga", 0.6625, 0.328, 0.001], ["Ga", 0.8304, 0.664, 0.9999], ["Ga", 0.8344, 0.1654, 0.9988], ["N", 0.1674, 0.6665, 0.0136], ["N", 0.3338, 0.9977, 0.0147], ["N", 0.1639, 0.1598, 0.0142], ["N", 0.333, 0.5011, 0.0131], ["N", 0.5043, 0.8336, 0.0133], ["N", 0.4983, 0.3319, 0.015], ["N", 0.6637, 0.6633, 0.0137], ["N", 0.8363, 0.9997, 0.0134], ["N", 0.6685, 0.1651, 0.014], ["N", 0.8319, 0.4969, 0.0137], ["N", 0.9989, 0.8282, 0.0133], ["N", 0.003, 0.3324, 0.0145], ["Ga", 0.1688, 0.6687, 0.0565], ["Ga", 0.3338, 0.0001, 0.0562], ["Ga", 0.1659, 0.1647, 0.056], ["Ga", 0.3338, 0.5005, 0.0555], ["Ga", 0.5015, 0.8338, 0.0555], ["Ga", 0.4993, 0.3333, 0.0564], ["Ga", 0.6657, 0.6664, 0.0556], ["Ga", 0.834, 0.9997, 0.0553], ["Ga", 0.6671, 0.1661, 0.0559], ["Ga", 0.8315, 0.4999, 0.0567], ["Ga", 0.0001, 0.8334, 0.0555], ["Ga", 0.0002, 0.3311, 0.0568], ["N", 0.0, 0.5, 0.0698], ["N", 0.1667, 0.8333, 0.0698], ["N", 0.0, 0.0, 0.0698], ["N", 0.1667, 0.3333, 0.0698], ["N", 0.3333, 0.6667, 0.0698], ["N", 0.3333, 0.1667, 0.0698], ["N", 0.5, 0.5, 0.0698], ["N", 0.6667, 0.8333, 0.0698], ["N", 0.5, 0.0, 0.0698], ["N", 0.6667, 0.3333, 0.0698], ["N", 0.8333, 0.6667, 0.0698], ["N", 0.8333, 0.1667, 0.0698], ["Ga", 0.0, 0.5, 0.112], ["Ga", 0.1667, 0.8333, 0.112], ["Ga", 0.0, 0.0, 0.112], ["Ga", 0.1667, 0.3333, 0.112], ["Ga", 0.3333, 0.6667, 0.112], ["Ga", 0.3333, 0.1667, 0.112], ["Ga", 0.5, 0.5, 0.112], ["Ga", 0.6667, 0.8333, 0.112], ["Ga", 0.5, 0.0, 0.112], ["Ga", 0.6667, 0.3333, 0.112], ["Ga", 0.8333, 0.6667, 0.112], ["Ga", 0.8333, 0.1667, 0.112], ["N", 0.1667, 0.6667, 0.1258], ["N", 0.3333, 1.0, 0.1258], ["N", 0.1667, 0.1667, 0.1258], ["N", 0.3333, 0.5, 0.1258], ["N", 0.5, 0.8333, 0.1258], ["N", 0.5, 0.3333, 0.1258], ["N", 0.6667, 0.6667, 0.1258], ["N", 0.8333, 1.0, 0.1258], ["N", 0.6667, 0.1667, 0.1258], ["N", 0.8333, 0.5, 0.1258], ["N", 0.0, 0.8333, 0.1258], ["N", 1.0, 0.3333, 0.1258], ["Ga", 0.1667, 0.6667, 0.168], ["Ga", 0.3333, 1.0, 0.168], ["Ga", 0.1667, 0.1667, 0.168], ["Ga", 0.3333, 0.5, 0.168], ["Ga", 0.5, 0.8333, 0.168], ["Ga", 0.5, 0.3333, 0.168], ["Ga", 0.6667, 0.6667, 0.168], ["Ga", 0.8333, 1.0, 0.168], ["Ga", 0.6667, 0.1667, 0.168], ["Ga", 0.8333, 0.5, 0.168], ["Ga", 0.0, 0.8333, 0.168], ["Ga", 1.0, 0.3333, 0.168], ["N", 0.0, 0.5, 0.1818], ["N", 0.1667, 0.8333, 0.1818], ["N", 0.0, 0.0, 0.1818], ["N", 0.1667, 0.3333, 0.1818], ["N", 0.3333, 0.6667, 0.1818], ["N", 0.3333, 0.1667, 0.1818], ["N", 0.5, 0.5, 0.1818], ["N", 0.6667, 0.8333, 0.1818], ["N", 0.5, 0.0, 0.1818], ["N", 0.6667, 0.3333, 0.1818], ["N", 0.8333, 0.6667, 0.1818], ["N", 0.8333, 0.1667, 0.1818], ["Ga", 0.0, 0.5, 0.2239], ["Ga", 0.1667, 0.8333, 0.2239], ["Ga", 0.0, 0.0, 0.2239], ["Ga", 0.1667, 0.3333, 0.2239], ["Ga", 0.3333, 0.6667, 0.2239], ["Ga", 0.3333, 0.1667, 0.2239], ["Ga", 0.5, 0.5, 0.2239], ["Ga", 0.6667, 0.8333, 0.2239], ["Ga", 0.5, 0.0, 0.2239], ["Ga", 0.6667, 0.3333, 0.2239], ["Ga", 0.8333, 0.6667, 0.2239], ["Ga", 0.8333, 0.1667, 0.2239], ["N", 0.1667, 0.6667, 0.2377], ["N", 0.3333, 1.0, 0.2377], ["N", 0.1667, 0.1667, 0.2377], ["N", 0.3333, 0.5, 0.2377], ["N", 0.5, 0.8333, 0.2377], ["N", 0.5, 0.3333, 0.2377], ["N", 0.6667, 0.6667, 0.2377], ["N", 0.8333, 1.0, 0.2377], ["N", 0.6667, 0.1667, 0.2377], ["N", 0.8333, 0.5, 0.2377], ["N", 0.0, 0.8333, 0.2377], ["N", 1.0, 0.3333, 0.2377], ["H", 0.3333, 1.0, 0.2597], ["H", 0.1667, 0.1667, 0.2597], ["H", 0.3333, 0.5, 0.2597], ["H", 0.5, 0.8333, 0.2597], ["H", 0.6667, 0.6667, 0.2597], ["H", 0.6667, 0.1667, 0.2597], ["H", 0.8333, 0.5, 0.2597], ["H", 0.0, 0.8333, 0.2597], ["H", 1.0, 0.3333, 0.2597], ["O", 0.9545, 0.8077, 0.6882], ["O", 0.1573, 0.3325, 0.6439], ["O", 0.1685, 0.1247, 0.8187], ["O", 0.8686, 0.3847, 0.8663], ["O", 0.0611, 0.2233, 0.8707], ["Ti", 0.5776, 0.4513, 0.6791], ["O", 0.9671, 0.8676, 0.806], ["O", 0.776, 0.4962, 0.6859], ["O", 0.6771, 0.6487, 0.9145], ["O", 0.7087, 0.8425, 0.96], ["O", 0.8255, 0.6839, 0.6438], ["Nd", 0.9378, 0.2741, 0.83], ["O", 0.9997, 0.9901, 0.6476], ["O", 0.2433, 0.9688, 0.7876], ["Ti", 0.8597, 0.3458, 0.7337], ["O", 0.8756, 0.1967, 0.746], ["Ti", 0.9407, 0.6445, 0.669], ["Ti", 0.7105, 0.3415, 0.8848], ["Ti", 0.1657, 0.9836, 0.9336], ["O", 0.3209, 0.625, 0.7926], ["Ti", 0.4764, 0.0908, 0.7033], ["O", 0.6499, 0.1375, 0.6872], ["O", 0.2352, 0.2053, 0.7616], ["O", 0.3399, 0.7143, 0.9609], ["O", 0.5047, 0.8232, 0.6884], ["O", 0.6767, 0.4424, 0.8565], ["O", 0.1641, 0.3013, 0.7216], ["O", 0.4861, 0.2949, 0.8018], ["Ti", 0.3838, 0.9797, 0.7597], ["Ti", 0.3672, 0.7549, 0.8781], ["O", 0.2897, 0.5966, 0.6982], ["O", 0.4952, 0.695, 0.7432], ["Ti", 0.8146, 0.8159, 0.9352], ["Ti", 0.1017, 0.774, 0.8788], ["O", 0.4973, 0.3239, 0.9175], ["O", 0.775, 0.4691, 0.9134], ["Ti", 0.8439, 0.5106, 0.834], ["O", 0.7816, 0.5696, 0.8035], ["O", 0.5889, 0.8757, 0.7965], ["Nd", 0.7222, 0.9472, 0.7423], ["O", 0.2265, 0.7295, 0.8492], ["O", 0.8222, 0.1829, 0.6451], ["O", 0.2645, 0.4016, 0.9113], ["Ti", 0.7899, 0.3198, 0.6636], ["Ti", 0.0849, 0.6829, 0.736], ["O", 0.4882, 0.8767, 0.9075], ["O", 0.9413, 0.6704, 0.8578], ["O", 0.9059, 0.3432, 0.6961], ["O", 0.6515, 0.1801, 0.9136], ["O", 0.9424, 0.4915, 0.6451], ["Ti", 0.596, 0.0423, 0.8838], ["Ti", 0.6399, 0.9731, 0.666], ["Nd", 0.983, 0.1769, 0.9258], ["Ti", 0.1569, 0.9749, 0.665], ["O", 0.6469, 0.6657, 0.6895], ["Ti", 0.237, 0.3839, 0.8725], ["O", 0.184, 0.1419, 0.9179], ["O", 0.4349, 0.4439, 0.7082], ["O", 0.8668, 0.1913, 0.9612], ["Nd", 0.372, 0.0807, 0.8322], ["O", 0.0064, 0.5017, 0.7478], ["O", 0.8506, 0.0433, 0.8187], ["Nd", 0.03, 0.2099, 0.6777], ["O", 0.3829, 0.6049, 0.8744], ["O", 0.7996, 0.9648, 0.6927], ["Nd", 0.32, 0.3717, 0.8033], ["O", 0.8026, 0.6451, 0.9605], ["O", 0.0015, 0.965, 0.9583], ["O", 0.5164, 0.0797, 0.7896], ["Nd", 0.5862, 0.5853, 0.8649], ["Ti", 0.6235, 0.2736, 0.7864], ["Ti", 0.6625, 0.5001, 0.9373], ["O", 0.1854, 0.3069, 0.9623], ["O", 0.4849, 0.4687, 0.9597], ["Ti", 0.6796, 0.934, 0.8334], ["O", 0.7156, 0.7557, 0.7695], ["Ti", 0.8525, 0.7272, 0.7816], ["O", 0.6964, 0.8603, 0.6434], ["O", 0.1168, 0.8042, 0.6454], ["O", 0.5102, 0.4727, 0.6465], ["Ti", 0.0609, 0.2207, 0.7547], ["O", 0.4882, 0.0112, 0.9607], ["O", 0.4776, 0.26, 0.6943], ["O", 0.3434, 0.0161, 0.9187], ["O", 0.9687, 0.7367, 0.7523], ["O", 0.0982, 0.677, 0.6956], ["O", 0.3695, 0.1064, 0.7365], ["O", 0.5286, 0.9816, 0.6407], ["O", 0.327, 0.9436, 0.6859], ["Ti", 0.4632, 0.6312, 0.7069], ["O", 0.0383, 0.8374, 0.9099], ["Ti", 0.3465, 0.8491, 0.9388], ["O", 0.7526, 0.0745, 0.8659], ["Ti", 0.5049, 0.1756, 0.9378], ["O", 0.863, 0.9451, 0.907], ["O", 0.6468, 0.3192, 0.6443], ["Ti", 0.2981, 0.7464, 0.6785], ["O", 0.4967, 0.9015, 0.8529], ["O", 0.1735, 0.9396, 0.8612], ["O", 0.5245, 0.0002, 0.7346], ["O", 0.1931, 0.8538, 0.9601], ["O", 0.2807, 0.0977, 0.6419], ["Nd", 0.9749, 0.9752, 0.857], ["Ti", 0.1131, 0.0226, 0.7862], ["O", 0.6355, 0.3245, 0.9621], ["Ti", 0.1934, 0.6027, 0.8202], ["O", 0.7208, 0.8152, 0.85], ["Ti", 0.3064, 0.2403, 0.7202], ["O", 0.6971, 0.3239, 0.7492], ["O", 0.1823, 0.4522, 0.8389], ["O", 0.3369, 0.163, 0.9612], ["O", 0.3625, 0.3543, 0.8554], ["O", 0.5255, 0.5888, 0.8119], ["O", 0.2561, 0.7933, 0.7498], ["O", 0.2232, 0.7364, 0.9037], ["O", 0.7564, 0.3161, 0.8128], ["O", 0.556, 0.1644, 0.8649], ["Ti", 0.516, 0.699, 0.785], ["O", 0.3051, 0.6951, 0.6435], ["Ti", 0.3247, 0.3195, 0.9383], ["Ti", 0.8061, 0.8179, 0.6717], ["O", 0.0907, 0.3147, 0.7874], ["O", 0.1853, 0.1084, 0.6959], ["O", 0.0111, 0.5303, 0.8147], ["O", 0.9729, 0.0286, 0.76]]}, "structure_after_r2scan": {"lattice_angstrom": [[9.567, 5.524, 0.0], [-9.567, 5.524, 0.0], [0.0, 0.0, 46.39]], "sites_fractional": [["Ga", 0.9931, 0.4999, 0.6056], ["Ga", 0.1606, 0.8294, 0.6056], ["Ga", 0.9997, 0.002, 0.6067], ["Ga", 0.1651, 0.3345, 0.6062], ["Ga", 0.3291, 0.668, 0.6055], ["Ga", 0.327, 0.1609, 0.6041], ["Ga", 0.4979, 0.4965, 0.6071], ["Ga", 0.6667, 0.8354, 0.6042], ["Ga", 0.4996, 0.9983, 0.6026], ["Ga", 0.6608, 0.3317, 0.6037], ["Ga", 0.8301, 0.6689, 0.6042], ["Ga", 0.8321, 0.1695, 0.6047], ["N", 0.1606, 0.664, 0.5914], ["N", 0.3299, 0.9941, 0.591], ["N", 0.1634, 0.1665, 0.5911], ["N", 0.3344, 0.5025, 0.5927], ["N", 0.4981, 0.8295, 0.5905], ["N", 0.493, 0.3296, 0.5914], ["N", 0.6615, 0.6651, 0.5917], ["N", 0.835, 0.0039, 0.5914], ["N", 0.6657, 0.1675, 0.5901], ["N", 0.8277, 0.501, 0.5908], ["N", 0.9979, 0.8359, 0.5911], ["N", 0.9978, 0.3365, 0.5915], ["Ga", 0.1656, 0.6662, 0.5493], ["Ga", 0.3324, 0.9988, 0.5489], ["Ga", 0.1655, 0.1665, 0.5493], ["Ga", 0.3338, 0.5004, 0.5499], ["Ga", 0.4996, 0.8321, 0.5487], ["Ga", 0.4989, 0.3331, 0.5491], ["Ga", 0.6655, 0.666, 0.5493], ["Ga", 0.8346, 0.0011, 0.5492], ["Ga", 0.6672, 0.1671, 0.5485], ["Ga", 0.8331, 0.5004, 0.5489], ["Ga", 0.0, 0.8344, 0.5492], ["Ga", 0.0, 0.3341, 0.5494], ["N", 0.0, 0.5, 0.535], ["N", 0.1667, 0.8333, 0.535], ["N", 0.0, 0.0, 0.535], ["N", 0.1667, 0.3333, 0.535], ["N", 0.3333, 0.6667, 0.535], ["N", 0.3333, 0.1667, 0.535], ["N", 0.5, 0.5, 0.535], ["N", 0.6667, 0.8333, 0.535], ["N", 0.5, 0.0, 0.535], ["N", 0.6667, 0.3333, 0.535], ["N", 0.8333, 0.6667, 0.535], ["N", 0.8333, 0.1667, 0.535], ["Ga", 0.0, 0.5, 0.4928], ["Ga", 0.1667, 0.8333, 0.4928], ["Ga", 0.0, 0.0, 0.4928], ["Ga", 0.1667, 0.3333, 0.4928], ["Ga", 0.3333, 0.6667, 0.4928], ["Ga", 0.3333, 0.1667, 0.4928], ["Ga", 0.5, 0.5, 0.4928], ["Ga", 0.6667, 0.8333, 0.4928], ["Ga", 0.5, 0.0, 0.4928], ["Ga", 0.6667, 0.3333, 0.4928], ["Ga", 0.8333, 0.6667, 0.4928], ["Ga", 0.8333, 0.1667, 0.4928], ["N", 0.1667, 0.6667, 0.479], ["N", 0.3333, 1.0, 0.479], ["N", 0.1667, 0.1667, 0.479], ["N", 0.3333, 0.5, 0.479], ["N", 0.5, 0.8333, 0.479], ["N", 0.5, 0.3333, 0.479], ["N", 0.6667, 0.6667, 0.479], ["N", 0.8333, 1.0, 0.479], ["N", 0.6667, 0.1667, 0.479], ["N", 0.8333, 0.5, 0.479], ["N", 0.0, 0.8333, 0.479], ["N", 1.0, 0.3333, 0.479], ["Ga", 0.1667, 0.6667, 0.4369], ["Ga", 0.3333, 1.0, 0.4369], ["Ga", 0.1667, 0.1667, 0.4369], ["Ga", 0.3333, 0.5, 0.4369], ["Ga", 0.5, 0.8333, 0.4369], ["Ga", 0.5, 0.3333, 0.4369], ["Ga", 0.6667, 0.6667, 0.4369], ["Ga", 0.8333, 1.0, 0.4369], ["Ga", 0.6667, 0.1667, 0.4369], ["Ga", 0.8333, 0.5, 0.4369], ["Ga", 0.0, 0.8333, 0.4369], ["Ga", 1.0, 0.3333, 0.4369], ["N", 0.0, 0.5, 0.4231], ["N", 0.1667, 0.8333, 0.4231], ["N", 0.0, 0.0, 0.4231], ["N", 0.1667, 0.3333, 0.4231], ["N", 0.3333, 0.6667, 0.4231], ["N", 0.3333, 0.1667, 0.4231], ["N", 0.5, 0.5, 0.4231], ["N", 0.6667, 0.8333, 0.4231], ["N", 0.5, 0.0, 0.4231], ["N", 0.6667, 0.3333, 0.4231], ["N", 0.8333, 0.6667, 0.4231], ["N", 0.8333, 0.1667, 0.4231], ["Ga", 0.0, 0.5, 0.3809], ["Ga", 0.1667, 0.8333, 0.3809], ["Ga", 0.0, 0.0, 0.3809], ["Ga", 0.1667, 0.3333, 0.3809], ["Ga", 0.3333, 0.6667, 0.3809], ["Ga", 0.3333, 0.1667, 0.3809], ["Ga", 0.5, 0.5, 0.3809], ["Ga", 0.6667, 0.8333, 0.3809], ["Ga", 0.5, 0.0, 0.3809], ["Ga", 0.6667, 0.3333, 0.3809], ["Ga", 0.8333, 0.6667, 0.3809], ["Ga", 0.8333, 0.1667, 0.3809], ["N", 0.1667, 0.6667, 0.3671], ["N", 0.3333, 1.0, 0.3671], ["N", 0.1667, 0.1667, 0.3671], ["N", 0.3333, 0.5, 0.3671], ["N", 0.5, 0.8333, 0.3671], ["N", 0.5, 0.3333, 0.3671], ["N", 0.6667, 0.6667, 0.3671], ["N", 0.8333, 1.0, 0.3671], ["N", 0.6667, 0.1667, 0.3671], ["N", 0.8333, 0.5, 0.3671], ["N", 0.0, 0.8333, 0.3671], ["N", 1.0, 0.3333, 0.3671], ["H", 0.3333, 1.0, 0.3451], ["H", 0.1667, 0.1667, 0.3451], ["H", 0.3333, 0.5, 0.3451], ["H", 0.5, 0.8333, 0.3451], ["H", 0.6667, 0.6667, 0.3451], ["H", 0.6667, 0.1667, 0.3451], ["H", 0.8333, 0.5, 0.3451], ["H", 0.0, 0.8333, 0.3451], ["H", 1.0, 0.3333, 0.3451], ["Ga", 0.0026, 0.4997, 0.0068], ["Ga", 0.1718, 0.8375, 0.9989], ["Ga", 0.0024, 0.998, 0.9977], ["Ga", 0.1708, 0.3313, 0.0], ["Ga", 0.3397, 0.672, 0.9986], ["Ga", 0.3366, 0.1672, 0.0009], ["Ga", 0.5013, 0.4994, 0.9994], ["Ga", 0.6737, 0.8363, 0.9985], ["Ga", 0.5048, 0.0032, 0.0002], ["Ga", 0.6655, 0.3312, 0.0007], ["Ga", 0.8337, 0.6674, 0.9994], ["Ga", 0.838, 0.1678, 0.9977], ["N", 0.1702, 0.6693, 0.0131], ["N", 0.3368, 0.0005, 0.0144], ["N", 0.1669, 0.1627, 0.0139], ["N", 0.3359, 0.5038, 0.0128], ["N", 0.5071, 0.8366, 0.0131], ["N", 0.5012, 0.3347, 0.0149], ["N", 0.6672, 0.6665, 0.0134], ["N", 0.8392, 0.0018, 0.0131], ["N", 0.6724, 0.1684, 0.0136], ["N", 0.8347, 0.5003, 0.0135], ["N", 0.0023, 0.8314, 0.0128], ["N", 0.006, 0.3348, 0.0141], ["Ga", 0.1691, 0.6692, 0.0562], ["Ga", 0.3341, 0.0005, 0.056], ["Ga", 0.1661, 0.1651, 0.0557], ["Ga", 0.334, 0.5008, 0.0553], ["Ga", 0.5019, 0.8343, 0.0553], ["Ga", 0.4995, 0.3336, 0.0562], ["Ga", 0.6662, 0.6669, 0.0554], ["Ga", 0.8344, 0.0001, 0.055], ["Ga", 0.6676, 0.1665, 0.0556], ["Ga", 0.8317, 0.5003, 0.0564], ["Ga", 0.0005, 0.8338, 0.0552], ["Ga", 0.0005, 0.3313, 0.0564], ["N", 0.0, 0.5, 0.0698], ["N", 0.1667, 0.8333, 0.0698], ["N", 0.0, 0.0, 0.0698], ["N", 0.1667, 0.3333, 0.0698], ["N", 0.3333, 0.6667, 0.0698], ["N", 0.3333, 0.1667, 0.0698], ["N", 0.5, 0.5, 0.0698], ["N", 0.6667, 0.8333, 0.0698], ["N", 0.5, 0.0, 0.0698], ["N", 0.6667, 0.3333, 0.0698], ["N", 0.8333, 0.6667, 0.0698], ["N", 0.8333, 0.1667, 0.0698], ["Ga", 0.0, 0.5, 0.112], ["Ga", 0.1667, 0.8333, 0.112], ["Ga", 0.0, 0.0, 0.112], ["Ga", 0.1667, 0.3333, 0.112], ["Ga", 0.3333, 0.6667, 0.112], ["Ga", 0.3333, 0.1667, 0.112], ["Ga", 0.5, 0.5, 0.112], ["Ga", 0.6667, 0.8333, 0.112], ["Ga", 0.5, 0.0, 0.112], ["Ga", 0.6667, 0.3333, 0.112], ["Ga", 0.8333, 0.6667, 0.112], ["Ga", 0.8333, 0.1667, 0.112], ["N", 0.1667, 0.6667, 0.1258], ["N", 0.3333, 1.0, 0.1258], ["N", 0.1667, 0.1667, 0.1258], ["N", 0.3333, 0.5, 0.1258], ["N", 0.5, 0.8333, 0.1258], ["N", 0.5, 0.3333, 0.1258], ["N", 0.6667, 0.6667, 0.1258], ["N", 0.8333, 1.0, 0.1258], ["N", 0.6667, 0.1667, 0.1258], ["N", 0.8333, 0.5, 0.1258], ["N", 0.0, 0.8333, 0.1258], ["N", 1.0, 0.3333, 0.1258], ["Ga", 0.1667, 0.6667, 0.168], ["Ga", 0.3333, 1.0, 0.168], ["Ga", 0.1667, 0.1667, 0.168], ["Ga", 0.3333, 0.5, 0.168], ["Ga", 0.5, 0.8333, 0.168], ["Ga", 0.5, 0.3333, 0.168], ["Ga", 0.6667, 0.6667, 0.168], ["Ga", 0.8333, 1.0, 0.168], ["Ga", 0.6667, 0.1667, 0.168], ["Ga", 0.8333, 0.5, 0.168], ["Ga", 0.0, 0.8333, 0.168], ["Ga", 1.0, 0.3333, 0.168], ["N", 0.0, 0.5, 0.1818], ["N", 0.1667, 0.8333, 0.1818], ["N", 0.0, 0.0, 0.1818], ["N", 0.1667, 0.3333, 0.1818], ["N", 0.3333, 0.6667, 0.1818], ["N", 0.3333, 0.1667, 0.1818], ["N", 0.5, 0.5, 0.1818], ["N", 0.6667, 0.8333, 0.1818], ["N", 0.5, 0.0, 0.1818], ["N", 0.6667, 0.3333, 0.1818], ["N", 0.8333, 0.6667, 0.1818], ["N", 0.8333, 0.1667, 0.1818], ["Ga", 0.0, 0.5, 0.2239], ["Ga", 0.1667, 0.8333, 0.2239], ["Ga", 0.0, 0.0, 0.2239], ["Ga", 0.1667, 0.3333, 0.2239], ["Ga", 0.3333, 0.6667, 0.2239], ["Ga", 0.3333, 0.1667, 0.2239], ["Ga", 0.5, 0.5, 0.2239], ["Ga", 0.6667, 0.8333, 0.2239], ["Ga", 0.5, 0.0, 0.2239], ["Ga", 0.6667, 0.3333, 0.2239], ["Ga", 0.8333, 0.6667, 0.2239], ["Ga", 0.8333, 0.1667, 0.2239], ["N", 0.1667, 0.6667, 0.2377], ["N", 0.3333, 1.0, 0.2377], ["N", 0.1667, 0.1667, 0.2377], ["N", 0.3333, 0.5, 0.2377], ["N", 0.5, 0.8333, 0.2377], ["N", 0.5, 0.3333, 0.2377], ["N", 0.6667, 0.6667, 0.2377], ["N", 0.8333, 1.0, 0.2377], ["N", 0.6667, 0.1667, 0.2377], ["N", 0.8333, 0.5, 0.2377], ["N", 0.0, 0.8333, 0.2377], ["N", 1.0, 0.3333, 0.2377], ["H", 0.3333, 1.0, 0.2597], ["H", 0.1667, 0.1667, 0.2597], ["H", 0.3333, 0.5, 0.2597], ["H", 0.5, 0.8333, 0.2597], ["H", 0.6667, 0.6667, 0.2597], ["H", 0.6667, 0.1667, 0.2597], ["H", 0.8333, 0.5, 0.2597], ["H", 0.0, 0.8333, 0.2597], ["H", 1.0, 0.3333, 0.2597], ["O", 0.9606, 0.8141, 0.6881], ["O", 0.1585, 0.3309, 0.6444], ["O", 0.1815, 0.1496, 0.8193], ["O", 0.8852, 0.3981, 0.866], ["O", 0.0745, 0.2326, 0.8713], ["Ti", 0.5839, 0.4625, 0.6802], ["O", 0.9843, 0.8844, 0.8065], ["O", 0.7817, 0.5005, 0.6856], ["O", 0.688, 0.6562, 0.913], ["O", 0.7103, 0.8464, 0.9594], ["O", 0.8323, 0.6905, 0.6439], ["Nd", 0.9569, 0.2892, 0.831], ["O", 0.0031, 0.9958, 0.6479], ["O", 0.2597, 0.9951, 0.7888], ["Ti", 0.8721, 0.3574, 0.7336], ["O", 0.8854, 0.2067, 0.7458], ["Ti", 0.948, 0.6512, 0.6692], ["Ti", 0.7248, 0.3522, 0.8838], ["Ti", 0.1766, 0.9911, 0.933], ["O", 0.3383, 0.6293, 0.7921], ["Ti", 0.484, 0.1008, 0.7043], ["O", 0.6566, 0.1464, 0.6871], ["O", 0.2508, 0.2298, 0.7615], ["O", 0.3476, 0.7198, 0.9604], ["O", 0.5132, 0.8327, 0.6882], ["O", 0.6951, 0.458, 0.8561], ["O", 0.1683, 0.3084, 0.72], ["O", 0.5044, 0.3227, 0.8006], ["Ti", 0.3969, 0.9973, 0.7611], ["Ti", 0.3859, 0.7634, 0.8783], ["O", 0.2999, 0.613, 0.7008], ["O", 0.5178, 0.72, 0.7432], ["Ti", 0.8191, 0.824, 0.9349], ["Ti", 0.1252, 0.7925, 0.8767], ["O", 0.504, 0.3319, 0.9176], ["O", 0.7839, 0.4752, 0.9133], ["Ti", 0.8639, 0.5245, 0.8336], ["O", 0.8031, 0.5862, 0.8031], ["O", 0.6103, 0.8931, 0.797], ["Nd", 0.738, 0.9622, 0.7428], ["O", 0.2473, 0.7382, 0.849], ["O", 0.828, 0.184, 0.6457], ["O", 0.2801, 0.4106, 0.9109], ["Ti", 0.7958, 0.325, 0.6639], ["Ti", 0.1009, 0.6953, 0.7365], ["O", 0.5015, 0.8898, 0.9078], ["O", 0.9644, 0.6858, 0.8564], ["O", 0.9161, 0.3484, 0.696], ["O", 0.6588, 0.1899, 0.9128], ["O", 0.9492, 0.498, 0.6452], ["Ti", 0.6077, 0.053, 0.8826], ["Ti", 0.6479, 0.9844, 0.6658], ["Nd", 0.0025, 0.1831, 0.9259], ["Ti", 0.1636, 0.9825, 0.6655], ["O", 0.6542, 0.6738, 0.6892], ["Ti", 0.2541, 0.3898, 0.8722], ["O", 0.1974, 0.1506, 0.9171], ["O", 0.4444, 0.4581, 0.7091], ["O", 0.8748, 0.193, 0.9603], ["Nd", 0.3875, 0.124, 0.8319], ["O", 0.0208, 0.5128, 0.7474], ["O", 0.8756, 0.0604, 0.82], ["Nd", 0.0294, 0.207, 0.6784], ["O", 0.4022, 0.6126, 0.8743], ["O", 0.8078, 0.9736, 0.6935], ["Nd", 0.3321, 0.3918, 0.8031], ["O", 0.8104, 0.6548, 0.9598], ["O", 0.0086, 0.9732, 0.9575], ["O", 0.5288, 0.1009, 0.7912], ["Nd", 0.6031, 0.5993, 0.8629], ["Ti", 0.6402, 0.2929, 0.7867], ["Ti", 0.671, 0.5084, 0.9364], ["O", 0.1916, 0.3126, 0.9615], ["O", 0.494, 0.477, 0.9596], ["Ti", 0.7038, 0.9487, 0.8342], ["O", 0.7343, 0.7732, 0.7696], ["Ti", 0.8719, 0.7442, 0.7817], ["O", 0.7024, 0.8679, 0.6436], ["O", 0.123, 0.8112, 0.6455], ["O", 0.5172, 0.4768, 0.6468], ["Ti", 0.0729, 0.2372, 0.7549], ["O", 0.4974, 0.0194, 0.9605], ["O", 0.4844, 0.2709, 0.6947], ["O", 0.3542, 0.0254, 0.9185], ["O", 0.9849, 0.7506, 0.752], ["O", 0.1072, 0.6885, 0.696], ["O", 0.3753, 0.1158, 0.7368], ["O", 0.5328, 0.9866, 0.6408], ["O", 0.3368, 0.9531, 0.6865], ["Ti", 0.4753, 0.6481, 0.7076], ["O", 0.0575, 0.8536, 0.9074], ["Ti", 0.3565, 0.8556, 0.9383], ["O", 0.7693, 0.0928, 0.8655], ["Ti", 0.5165, 0.1819, 0.9375], ["O", 0.8764, 0.9565, 0.9069], ["O", 0.6562, 0.3198, 0.6433], ["Ti", 0.3076, 0.7561, 0.679], ["O", 0.5182, 0.9054, 0.8534], ["O", 0.1943, 0.9572, 0.8587], ["O", 0.5378, 0.0171, 0.7357], ["O", 0.2011, 0.8601, 0.9595], ["O", 0.2852, 0.104, 0.642], ["Nd", 0.9944, 0.9911, 0.8576], ["Ti", 0.1255, 0.0428, 0.7874], ["O", 0.6449, 0.3323, 0.9617], ["Ti", 0.2122, 0.612, 0.82], ["O", 0.747, 0.8297, 0.8506], ["Ti", 0.3129, 0.2531, 0.72], ["O", 0.7099, 0.3364, 0.7491], ["O", 0.2005, 0.4592, 0.8387], ["O", 0.3448, 0.1703, 0.961], ["O", 0.3796, 0.3606, 0.854], ["O", 0.5439, 0.6047, 0.8126], ["O", 0.2695, 0.8095, 0.7515], ["O", 0.24, 0.7496, 0.9031], ["O", 0.7759, 0.3314, 0.8126], ["O", 0.5683, 0.1753, 0.8637], ["Ti", 0.5382, 0.7166, 0.7854], ["O", 0.3099, 0.6976, 0.6443], ["Ti", 0.3377, 0.3276, 0.9382], ["Ti", 0.8134, 0.8266, 0.6717], ["O", 0.1012, 0.331, 0.7875], ["O", 0.1904, 0.1142, 0.6961], ["O", 0.0304, 0.54, 0.8146], ["O", 0.9869, 0.0452, 0.7604]]}, "definitions": "The barrier for holes is the channel's valence edge less the insulator's, and that for electrons is the insulator's conduction edge less the channel's. By our own rule, the glass's valence edge passes over one filled level for every 20 anions, which in oxides usually puts it 0.2 to 0.7 eV under the highest, and with nitrogen can put it further. Its conduction edge passes over up to as many empty levels that are spread over fewer than ten atoms.", "run_times": ["r²SCAN and HSE06 on the channel's crystal in our DFT code (4 atoms): 11 s on 16 vCPUs (Intel Xeon).", "melt, quench and vibrations of the glass with PET-MAD, 6 runs (116 atoms): 944 to 1,471 s each on 4 vCPUs (Intel Xeon).", "r²SCAN relaxation of the glass in our DFT code, 6 runs (116 atoms): 334 to 1,720 s each on 16 vCPUs (AMD EPYC, Intel Xeon).", "levels of the glass in our DFT code, once with HSE06 and twice with dielectric-dependent PBE0, 6 runs (116 atoms): 330 to 519 s each on 16 vCPUs (AMD EPYC).", "melt and quench of the insulator on the channel with PET-MAD, 10 runs (293 atoms): 988 to 1,853 s each on 16 vCPUs (AMD EPYC, Intel Xeon).", "r²SCAN relaxation of the stack in our DFT code, 10 runs (383 atoms): 652 to 1,441 s each on 16 vCPUs (AMD EPYC, Intel Xeon)."]}